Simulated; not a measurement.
{"formula": "Mg4ZnSe5", "space_group": "R3m", "property": "spin–orbit splittings at the band edges", "method": {"name": "r²SCAN with spin–orbit coupling", "program": "dft", "known_error": "In our tests on 11 semiconductors with no atom heavier than tellurium, r²SCAN's split-off energies were typically 5% under the measured ones (in Carrier and Wei, arXiv:cond-mat/0403409), while its gaps are usually too narrow, and its spin splittings have had only one test against measurement (Sakano et al., arXiv:1205.3005)."}, "notes": ["The bands, and so the gap, were made self-consistent with spin–orbit coupling, with no atom moved.", "The remaining notes are on the crystal's structure and ground state.", "The gap in r²SCAN+rVV10 is typically 20 to 30% too narrow, by our tests."], "caution": "Some of these results are doubtful; see the notes after them.", "values": {"r²SCAN_gap_without_the_coupling_eV": 2.58, "r²SCAN_gap_with_the_coupling_eV": 2.47, "valence_top_at": "Γ", "conduction_bottom_at": "Γ", "valence_spin_splitting_meV": 0, "valence_spin_splitting_coefficient_α_eV_Å": "under 0.05", "conduction_spin_splitting_meV": 0, "conduction_spin_splitting_coefficient_α_eV_Å": "under 0.05"}, "structure": {"cell": {"a": 4.146, "c": 50.948}, "sites": [["Mg", "3a", 0, 0, 0], ["Mg", "3a", 0, 0, 0.1979], ["Mg", "3a", 0, 0, 0.4011], ["Mg", "3a", 0, 0, 0.5989], ["Zn", "3a", 0, 0, 0.7994], ["Se", "3a", 0, 0, 0.1475], ["Se", "3a", 0, 0, 0.3508], ["Se", "3a", 0, 0, 0.5486], ["Se", "3a", 0, 0, 0.7514], ["Se", "3a", 0, 0, 0.9497]], "relaxed_in": "r²SCAN+rVV10", "starting_structure": "a calculated one from the Alexandria database"}, "ground_state": {"method": "r²SCAN+rVV10", "program": "dft", "energy_above_hull_meV_per_atom": 30, "magnetic_order": "none"}, "notes_on_the_results": {"notes": ["Without the coupling, the valence edge at Γ has three levels within 138 meV. With it, the second pair of levels there lies 94 meV lower than the first, and the third 338 meV lower. The closest fit to one threefold level has a split-off energy of 266 meV. That doesn't count as a value, since without the coupling another level lies only 205 meV beyond them, and may be among those pairs.", "Without the coupling, the conduction edge isn't a threefold level that lies clear of the other bands, so it gets no split-off energy.", "Spins at the valence edge: the band's two branches lie within 1 meV of each other. Near Γ they have no splitting that is linear in k, or one with a coefficient under 0.05 eV Å.", "Spins at the conduction edge: the band's two branches lie within 1 meV of each other. Near Γ they have no splitting that is linear in k, or one with a coefficient under 0.05 eV Å."]}, "run_times": {"this_property": ["r²SCAN single point, 2 runs (10 atoms): 5 s (49 k-points) and 17 s (196 k-points) on 4 vCPUs.", "r²SCAN single point with band energies, 2 runs (10 atoms, 49 k-points): 5 s (bands at 3 k-points) and 11 s (bands at 28 k-points) on 4 vCPUs (AMD EPYC).", "r²SCAN+SOC single point with band energies (10 atoms, 49 k-points, with a search for the band edges): 3.1 min on 16 vCPUs (AMD EPYC).", "Together these used 52 vCPU-minutes."]}}